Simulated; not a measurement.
{"formula": "NaBaNpCl6", "space_group": "P-31c", "property": "relaxed structure and formation energy", "method": {"name": "r²SCAN+rVV10", "program": "dft", "known_error": "On compounds of Pa to Cm in our tests, with or without rVV10, it missed over 50 measured formation enthalpies by 0.07 to 0.08 eV per atom and 147 volumes by 2.2% on average."}, "notes": ["A learned potential took the relaxation's first steps, and DFT finished it. No distortion of lower symmetry was looked for, except any that an order of spins or orbitals brings, so the crystal may be unstable against one.", "The values with spin–orbit coupling rest on a further run, with no atom moved and the spins started along c. All the others leave it out. With Pa to Cm we haven't tested the coupling's effect on the formation energy against measurement, and it can differ much between functionals and between programs.", "The hull is built from a list of measured and predicted phases of these elements, in the same method. Most of those were relaxed by a learned potential and then loosely by DFT, which in a few left the potential's cell as it was.", "In our tests the cohesive energies of Th to Cm missed by up to 1 eV per atom.", "The formation energy is relative to bcc Na, bcc Ba, α-Np and Cl₂ molecules.", "Our list of phases has no other structure of this formula, so none was compared.", "A partly filled 5f shell has several states in r²SCAN, and a calculation can end in one that is up to 0.1 eV per atom above the lowest, with another gap and another ranking of the magnetic orders.", "The moments on neptunium are the spins alone, without the orbital moment, which opposes the spin and is usually as large or larger. The real moments on neptunium, and their order, may be quite different, or they may vanish.", "Neptunium has no stable isotope, so this crystal is radioactive.", "Its gap is called direct or indirect in the zone of the magnetic cell, which is twice as large as the crystal's primitive cell and folds its bands. r²SCAN puts the filled 5f levels of neptunium too high and the empty ones too low, so the real gap may be much wider than r²SCAN's, as it was by 1.5 to 2 eV in our tests of three dioxides.", "With spin–orbit coupling a gap in r²SCAN+rVV10 is usually too narrow, so it needn't be nearer the real one than the gap without.", "r²SCAN+rVV10 can choose the wrong magnetic order, or give one to a crystal that really has none."], "caution": "Some of these results are doubtful; see the notes after them.", "values": {"formation_energy_eV_per_atom": -2.52, "energy_above_hull_meV_per_atom": 93, "cohesive_energy_eV_per_atom": 4.31, "band_gap_eV": 1.92, "gap_is_direct": true, "least_direct_gap_eV": 1.92, "density_g_per_cm3": 3.57, "volume_Å3_per_atom": 31.56, "magnetic_order": "antiferromagnetic", "kind_of_order_is_decided_in_this_method": false, "net_moment_μB_per_formula_unit": 0.0, "formation_energy_with_spin_orbit_eV_per_atom": -2.493, "band_gap_with_spin_orbit_eV": 1.76, "dimensions_of_bonding": 3, "is_polar": false, "nearest_neighbours_Å": {"Np–Cl": 2.75, "Na–Cl": 2.76, "Ba–Cl": 3.07}, "neighbours": {"Na": "6 Cl at 2.76 Å [NaCl₆ octahedron, angles 84 to 93°]", "Ba": "6 Cl at 3.07 Å [BaCl₆ octahedron]", "Np": "6 Cl at 2.75 Å [NpCl₆ octahedron, angles 84 to 93°]", "Cl": "1 Np at 2.75 Å, 1 Na at 2.76 Å and 1 Ba at 3.07 Å"}, "lowest_mixture_of_other_formulas": [{"formula": "NpCl3", "space_group": "P6_3/m", "share_of_atoms": 0.444, "formation_energy_eV_per_atom": -2.533, "structure_is_from": "the Materials Project"}, {"formula": "BaCl2", "space_group": "Pnma", "share_of_atoms": 0.333, "formation_energy_eV_per_atom": -3.03, "structure_is_from": "the Materials Project"}, {"formula": "NaCl", "space_group": "Fm-3m", "share_of_atoms": 0.222, "formation_energy_eV_per_atom": -2.147, "structure_is_from": "the Materials Project"}], "energy_above_that_mixture_meV_per_atom": 93}, "structure": {"cell": {"a": 7.098, "c": 13.019}, "sites": [["Na", "2c", "1/3", "2/3", 0.25], ["Ba", "2b", 0, 0, 0], ["Np", "2d", "2/3", "1/3", 0.25], ["Cl", "12i", 0.0017, 0.359, 0.6318]], "relaxed_in": "r²SCAN+rVV10", "before_relaxation": {"source": "a calculated one from the Alexandria database", "space_group": "P-31c", "cell": {"a": 7.216, "c": 13.316}, "sites": [["Na", "2c", "1/3", "2/3", 0.25], ["Ba", "2b", 0, 0, 0], ["Np", "2d", "2/3", "1/3", 0.25], ["Cl", "12i", 0.0104, 0.359, 0.635]]}}, "notes_on_the_results": {"notes": ["Through its 6 Cl, Na shares edges with 3 Np, and corners with 6 Ba. Through its 6 Cl, Ba shares corners with 6 Na and 6 Np. Through its 6 Cl, Np shares edges with 3 Na, and corners with 6 Ba.", "The magnetic order is undecided, since the states that were compared may fill their orbitals differently.", "In its magnetic order, a distortion strains the crystal by up to 0.8% and shifts atoms by up to 0.03 Å, which is averaged out in the structure that is given.", "Its band edges weren't searched for again with spin–orbit coupling, so its gap with that may be too wide."]}, "run_times": {"relaxation_and_ground_state": ["The learned potential PET-OMat, first guess at the structure, which DFT may not use (18 atoms): 8 s on 4 vCPUs (Intel Xeon).", "r²SCAN+rVV10 single point, 9 runs (spin-polarised): from 21 s to 5.3 min (both of those: 36 atoms, 16 k-points, light settings) on 16 vCPUs, summing to 18 min.", "r²SCAN+rVV10 single point, 2 runs (18 atoms, 32 k-points, spin-polarised, light settings): 59 s to 2.4 min each on 4 vCPUs (Intel Xeon).", "r²SCAN+rVV10 single point, 2 runs (36 atoms, 45 k-points, spin-polarised): 5.3 to 5.7 min each on 32 vCPUs (Intel Xeon).", "r²SCAN+rVV10 relaxation, 4 runs (spin-polarised): from 94 s (18 atoms, 196 k-points, 6 steps) to 13 min (36 atoms, 8 k-points, 6 steps) on 16 vCPUs, summing to 26 min.", "r²SCAN+rVV10 single point with band energies, 3 runs (36 atoms, spin-polarised): from 85 s (45 k-points, bands at 23 k-points) to 2.9 min (45 k-points, bands at 57 k-points) on 16 vCPUs, summing to 6.0 min.", "r²SCAN+rVV10+SOC single point with band energies (36 atoms, 6 k-points, bands at 10 k-points): 53 min on 16 vCPUs (Intel Xeon).", "Together these used 34 vCPU-hours."]}}